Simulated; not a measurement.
{"formula": "Lu3Os", "space_group": "Pnma", "property": "electric field gradients and quadrupole couplings", "method": {"name": "r²SCAN", "program": "dft", "known_error": "These runs use's own PAW data, which differ from the ground state's."}, "notes": ["The gradients are for atoms at rest. Vzz is the tensor's principal value of largest size. A coupling is the size of eQVzz/h, for the isotope's tabulated quadrupole moment Q (Stone, IAEA, INDC(NDS)-0833, 2021). A site's number counts its element's sites in the structure's order.", "Spin–orbit coupling is left out, which can move the gradients at and beside Lu and Os. In our tests it moved some heavy elements' by next to nothing, and Bi's in Bi₂Se₃ by over half.", "We haven't compared a gradient at Os with measurement, so the known error doesn't cover it."], "caution": "Some of these results are doubtful; see the notes after them.", "structure": {"cell": {"a": 7.272, "b": 8.749, "c": 6.122}, "sites": [["Lu", "4c", 0.0385, 0.25, 0.1241], ["Lu", "8d", 0.1747, 0.0614, 0.6655], ["Os", "4c", 0.3822, 0.25, 0.9631]], "relaxed_in": "r²SCAN", "starting_structure": "a calculated one from the Materials Project"}, "values": {"sites": {"Lu1": {"Vzz_1e21_V_per_m2": -17.1, "asymmetry": 0.48, "isotope": "175Lu", "quadrupole_coupling_size_MHz": 1439, "highest_NQR_line_MHz": 301}, "Lu2": {"Vzz_1e21_V_per_m2": 15.8, "asymmetry": 0.96, "isotope": "175Lu", "quadrupole_coupling_size_MHz": 1333, "highest_NQR_line_MHz": 257}, "Os": {"Vzz_1e21_V_per_m2": 12.3, "asymmetry": 0.3, "Vzz_axis": "along a", "isotope": "189Os", "quadrupole_coupling_size_MHz": 255, "highest_NQR_line_MHz": 130}}}, "ground_state": {"method": "r²SCAN", "program": "dft", "energy_above_hull_meV_per_atom": 0, "magnetic_order": null}, "notes_on_the_results": {"notes": ["By Löwdin's projections in the DFT code, Os's d orbitals hold 7.31 electrons, and dxy + dx²−y² − (dxz + dyz)/2 − dz² is −0.03, with z along the axis of Vzz. These counts move charge from anions to cations, so they compare only between sites with like neighbours, and to about 0.03 electron. A positive imbalance makes Vzz more positive, but uneven p orbitals, which aren't counted, often outweigh it.", "At Lu1 and Lu2, a coarser mesh of k-points may change the gradient by up to a quarter, or by 0.04 × 10²¹ V/m² where it is small.", "Where the asymmetry is near 1, Vzz's sign and axis say little."]}, "run_times": {"this_property": ["r²SCAN single point with electric field gradients (16 atoms, 504 k-points): 82 s on 16 vCPUs (Intel Xeon).", "r²SCAN single point with electric field gradients on a coarser k-mesh as a check (16 atoms, 240 k-points): 4.4 min on 4 vCPUs (Intel Xeon).", "r²SCAN single point (16 atoms, 240 k-points): 55 s on 16 vCPUs (Intel Xeon).", "Together these used 54 vCPU-minutes."]}}